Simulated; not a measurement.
{"formula": "RbTe2O6", "space_group": "Fd-3m", "property": "optical response and colour of a metal", "method": {"name": "r²SCAN", "program": "dft", "known_error": "In our tests on 21 metals, its reflectance near 633 nm missed the measured one by 4 percentage points in the median, but by 19 to 28 in copper, TiN and AuAl₂, and in an earlier test by 38 in VN."}, "notes": ["The spectrum is that of independent particles, without local fields or spin–orbit coupling. The free electrons' damping isn't calculated, but taken as 0.1 eV. The transitions between bands are smeared by 0.1 eV, and their lifetimes, which would smooth peaks and dips, are left out.", "A reflectance is a flat surface's at normal incidence, and the colour is that of its mirror reflection in daylight. They and ε are means over polarisations. The film is free-standing and has that mean ε, and the sunlight is AM1.5G. The sphere is far smaller than the wavelength, and a value for a range is a mean over photon energy. The dip is the lowest clear local minimum from 390 to 750 nm, and its place is only rough.", "The remaining notes are on the crystal's structure and ground state.", "A real form can lie above another if it is made at high pressure or temperature. DFT can also misrank two forms, as r²SCAN puts rutile above anatase, and hcp Co above bcc."], "caution": "Some of these results are doubtful; see the notes after them.", "values": {"unscreened_plasma_energy_of_free_electrons_eV": null, "lowest_plasmon_eV": null, "interband_onset_eV": null, "reflectance_percent": {"450 nm": 3, "550 nm": 1, "633 nm": 35, "650 nm": 41}, "permittivity_at_633_nm": {"ε1": -0.46, "ε2": 0.75}, "dip_in_reflectance": {"wavelength_nm": 520, "reflectance_percent": 0}, "interband_ε2": {"0.5 eV": 13, "0.75 eV": 13, "1 eV": 18, "1.25 eV": 8.2, "1.5 eV": 3.0, "2 eV": 0.64, "3 eV": 0.11, "5 eV": 2.0}, "plasmonic_quality_−ε1/ε2_at_633_nm": 0.62, "colour_CIELAB": {"L*": 32, "a*": 52, "b*": 22, "C*": 56}, "sunlight_absorbed_by_an_opaque_piece_percent": 64, "daylight_through_a_10_nm_film_percent": 96, "absorption_of_a_small_sphere_in_water_um2_per_um3": {"400 to 700 nm": 7.0, "700 to 1350 nm": 31}, "mean_interband_ε2_from_800_to_2500_nm": 11}, "structure": {"origin_choice": 2, "cell": {"a": 10.402}, "sites": [["Rb", "8a", 0.125, 0.125, 0.125], ["Te", "16d", 0.5, 0.5, 0.5], ["O", "48f", 0.4317, 0.125, 0.125]], "relaxed_in": "r²SCAN", "starting_structure": "a calculated one from the Materials Project"}, "ground_state": {"method": "r²SCAN", "program": "dft", "energy_above_hull_meV_per_atom": 13, "magnetic_order": "none"}, "notes_on_the_results": {"notes": ["In this method it is a semimetal, whose few free carriers depend on how the Fermi level is smeared. Their plasma energy comes out about 1.4 eV, which is too rough to count as a value, and the plasmon gets none either.", "Up to 8 eV, the mean ε₂ of the transitions between bands has local peaks of 18 at 1.0 eV, 2.0 at 5.0 eV and 1.7 at 6.1 eV. It is already over 1 at 0.3 eV, the lowest energy that is looked at, so no onset is given. But it falls under 1 higher up. Counting only energies below 5 eV, it stays there longest from 1.85 eV, and that stretch ends at 4.26 eV.", "Between 0.5 and 5 eV, a small sphere of it in water absorbs with its most prominent peak at 1.63 eV, where its cross-section for each volume is 74 μm² per μm³ and ε is −2.7 + 2.0i. The sphere's plasmon needs ε₁ near −3.5 and a small ε₂.", "The remaining notes are on the crystal's structure and ground state.", "The crystal lies 13 meV per atom above another structure of this formula, one built by analogy with a form of KTe₂O₆, in space group C2/m.", "The ground state's bands, in r²SCAN, touch or overlap only slightly, and that functional can close a real gap."]}, "run_times": {"this_property": ["r²SCAN single point with independent-particle optics (18 atoms, 5×5×5 k-mesh, 85 empty bands): 23 min on 4 vCPUs (AMD EPYC)."]}}